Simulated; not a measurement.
{"formula": "Os2NBr8", "space_group": "C2/m", "property": "effective masses", "method": {"name": "r²SCAN+rVV10 without spin–orbit coupling or phonons, as the bare bands' conductivity masses, averaged over each edge's carriers at 300 K", "program": "The DFT code and BoltzTraP2 26.3.1"}, "notes": ["A carrier's mass is the harmonic mean over directions.", "The distance to the next band is the least at one k-point, among the states within 0.1 eV of the edge.", "Spin–orbit coupling on its heavy atoms can change the masses markedly.", "The moments are held in their order, which a real crystal may have lost at 300 K. Another order, even of nearly the same energy, can halve or double a heavy mass.", "The remaining notes are on the crystal's structure and ground state.", "r²SCAN+rVV10 can choose the wrong magnetic order, or give one to a crystal that really has none."], "caution": "Some of these results are doubtful; see the notes after them.", "structure": {"cell": {"a": 9.581, "b": 11.406, "c": 6.894, "beta": 120.86}, "sites": [["Os", "4i", 0.0791, 0, 0.8214], ["N", "2a", 0, 0, 0], ["Br", "4i", 0.2, 0, 0.5515], ["Br", "4i", 0.3603, 0, 0.1297], ["Br", "8j", 0.0591, 0.2129, 0.7845]], "relaxed_in": "r²SCAN+rVV10", "starting_structure": "a calculated one from the Alexandria database"}, "values": {"electron_mass_mₑ": 3.7, "electron_masses_by_direction_mₑ": {"at 9° from c": 2.4, "along b": 3.0, "at 9° from the normal to the bc plane": 19}, "electron_density_of_states_mass_mₑ": 5.0, "effective_density_of_conduction_states_at_300_K_per_cm3": 2.8e+20, "distance_to_the_next_conduction_band_of_its_spin_eV": 0.22, "hole_mass_mₑ": 1.2, "hole_masses_by_direction_mₑ": {"along b": 0.49, "at 12° from the normal to the ab plane": 3.0, "at 12° from a": 13}, "hole_density_of_states_mass_mₑ": 5.1, "effective_density_of_valence_states_at_300_K_per_cm3": 2.9e+20, "distance_to_the_next_valence_band_of_its_spin_eV": 0.02}, "ground_state": {"method": "r²SCAN+rVV10", "program": "dft", "energy_above_hull_meV_per_atom": 23, "magnetic_order": "antiferromagnetic"}, "notes_on_the_results": {"notes": ["The gap of these bands, 0.20 eV, is well under HSE06's, 0.79, so their edges may be other states than the real ones, or have other shapes.", "The magnetic cell is twice as large as the crystal's primitive cell. That folds the bands, so the next band can be the same one, brought from another wavevector.", "The remaining notes are on the crystal's structure and ground state.", "Another structure of this formula, one built by analogy with a form of W₂NCl₈, in space group P-1, lies 22 meV per atom below the crystal.", "In r²SCAN+rVV10, a gap as narrow as this crystal's is often half the real one, or less."], "on_the_method": {"known_error": "We have no test on magnets or on bands as narrow as its electrons', whose masses depend strongly on the functional, and whose real carriers often hop as small polarons."}}, "run_times": {"this_property": ["r²SCAN+rVV10 single point with band energies, 7 runs (22 atoms, 60 k-points, spin-polarised): from 10 s (bands at 1 k-point) to 2.0 min (bands at 320 k-points) on 16 vCPUs, summing to 8.0 min.", "BoltzTraP2, band interpolation and Boltzmann transport (22 atoms, 16 bands, 708 irreducible k-points): 16 s on 4 vCPUs (Intel Xeon).", "Together these used 2.2 vCPU-hours."]}}